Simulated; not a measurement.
{"formula": "WRu3", "space_group": "Pmm2", "property": "plasma frequency and Fermi velocity", "method": {"name": "r²SCAN", "program": "The DFT code and BoltzTraP2 26.3.1", "known_error": "In our tests on 28 metals, its plasma frequencies missed the measured ones by 13% in the median and were mostly too high, most of all in the magnets Fe and FeSn, at 1.7 and 2.6 times the measured."}, "notes": ["BoltzTraP2 interpolated the bands from 564 irreducible k-points. The sums over the Fermi surface are at 300 K, without spin–orbit coupling. The plasma frequency is Drude's, unscreened. All electrons are taken to have one mean free path λ, which isn't calculated. Correlations that make electrons heavier are left out."], "caution": "The crystal's structure or ground state is in some doubt; see the notes after the results.", "values": {"plasma_frequency_eV": 6.44, "rms_fermi_velocity_1e5_m_per_s": 5.12, "resistivity_times_mean_free_path_1e-16_ohm_m2": 6.64, "lowest_plasma_frequency_eV": 5.97, "highest_plasma_frequency_eV": 7.22, "resistivity_times_mean_free_path_along_best_axis_1e-16_ohm_m2": 5.31, "resistivity_times_mean_free_path_along_worst_axis_1e-16_ohm_m2": 8.43}, "structure": {"cell": {"a": 2.76, "b": 4.34, "c": 4.704}, "sites": [["W", "1a", 0, 0, 0], ["Ru", "1b", 0, 0.5, 0.3389], ["Ru", "1c", 0.5, 0, 0.4891], ["Ru", "1d", 0.5, 0.5, 0.8341]], "relaxed_in": "r²SCAN", "starting_structure": "a calculated one from the Alexandria database"}, "ground_state": {"method": "r²SCAN", "program": "dft", "energy_above_hull_meV_per_atom": 40, "magnetic_order": "none"}, "notes_on_the_results": {"notes": ["The plasma frequency is 7.22 eV along a, 6.04 along b and 5.97 along c, with a root mean square of 6.44. On their own k-mesh, these sums have 0.85 states per eV and atom at the Fermi level.", "The resistivity times λ is 5.31 × 10⁻¹⁶ Ω m² along a, 6.90 along b and 8.43 along c, with a harmonic mean of 6.64.", "The remaining notes are on the crystal's structure and ground state.", "The crystal lies 40 meV per atom above another structure of this formula, one from the Materials Project in space group P6_3/mmc."]}, "run_times": {"this_property": ["r²SCAN single point with band energies, 3 runs (4 atoms, 770 k-points): from 14 s (bands at 225 k-points) to 21 s (bands at 564 k-points) on 4 vCPUs (AMD EPYC), summing to 54 s.", "BoltzTraP2, band interpolation and Boltzmann transport, 2 runs (4 atoms, 8 bands): 8 s (225 irreducible k-points) and 8 s (564 irreducible k-points) on 4 vCPUs (AMD EPYC).", "Together these used 4.7 vCPU-minutes."]}}